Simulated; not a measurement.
{"formula": "UNiGe", "space_group": "Pnma", "property": "magnetic ground state among collinear orders", "method": {"name": "r²SCAN", "program": "dft", "known_error": "On compounds of Ce, Yb and the actinides in our tests, it told rightly whether a magnet has a net moment or is an antiferromagnet in 29 of 41, and gave moments to 30 of 43 that have no magnetic order."}, "notes": ["The moments are spins alone, and a site's is that within a sphere whose radius is about 0.4 of its atom's shortest bond.", "The values with spin–orbit coupling rest on a further run, with no atom moved and the spins started along c. All the others leave it out.", "A partly filled 5f shell has several states in r²SCAN, and a calculation can end in one that is up to 0.1 eV per atom above the lowest, with another gap and another ranking of the magnetic orders. In our tests, r²SCAN's volumes for metals with moments on uranium ran from 4% too small to 7% too large.", "The moments on uranium are the spins alone, without the orbital moment, which opposes the spin and is usually as large or larger. The real moments on uranium, and their order, may be quite different, and in many such metals they vanish.", "The fillings of the 5f orbitals in these states weren't compared, so some of the difference between them may not be a coupling of the spins.", "DFT can miss strong correlation in the 5f bands of uranium, so the real states at the Fermi level may be quite different.", "r²SCAN can give a metal moments that are too large, or that the real one lacks, and can choose the wrong order."], "caution": "Some of these results are doubtful; see the notes after them.", "values": {"magnetic_order": "antiferromagnetic", "kind_of_order_is_decided_in_this_method": true, "net_moment_μB_per_formula_unit": 0.0, "site_moments_μB": {"U": [2.14, -2.14], "Ni": [0.11, -0.11]}, "with_spin_orbit": {"sizes_of_spin_moments_μB": {"U": 1.96}}, "without_it_on_the_same_k_points": {"sizes_of_spin_moments_μB": {"U": 2.14}}, "list_of_orders": [{"order": "the ground state's order (spins opposed in half of the U–U pairs at 3.48 Å, none at 3.64 Å and 1/4 at 6.98 Å)", "energy_meV_per_magnetic_atom": -21}, {"order": "spins opposed in half of the U–U pairs at 3.48 Å, none at 3.64 Å and 3/4 at 6.98 Å", "energy_meV_per_magnetic_atom": -7.2}, {"order": "spins opposed in none of the U–U pairs at 3.48 Å, half at 3.64 Å and half at 6.98 Å", "energy_meV_per_magnetic_atom": -7.0}, {"order": "parallel spins on U with Ni opposed", "energy_meV_per_magnetic_atom": 0}, {"order": "spins opposed in all of the U–U pairs at 3.48 Å, none at 3.64 Å and half at 6.98 Å", "energy_meV_per_magnetic_atom": 4.2}]}, "structure": {"cell": {"a": 7.085, "b": 4.296, "c": 7.061}, "sites": [["U", "4c", 0.0166, 0.25, 0.2101], ["Ni", "4c", 0.3011, 0.25, 0.9231], ["Ge", "4c", 0.1987, 0.25, 0.5925]], "relaxed_in": "r²SCAN", "starting_structure": "a calculated one from the Materials Project"}, "measured": ["The measured magnetic order of its U atoms is antiferromagnetic, in a commensurate pattern, by neutron diffraction, on a single crystal, at low temperature (Sechovský et al., Journal of Applied Physics, 1994).", "The measured ordered moment of its U atoms is 0.91 μB, for each U atom, at 20 K, by magnetic structure refinement, on a single crystal (Purwanto et al., Physical Review B, 1996). In U the orbital moment opposes the spin and is often the larger, so the measured moment can't be compared with a calculated spin, and any nearness of the two is chance.", "A real order can be non-collinear, or repeat over a longer distance than any of the few arrangements that are calculated.", "An ordered moment that is measured by neutrons includes the orbital part, and in an antiferromagnet is lowered by zero-point fluctuations of the spins, while a calculated one is the spin within a sphere."], "ground_state": {"method": "r²SCAN", "program": "dft", "energy_above_hull_meV_per_atom": 0}, "notes_on_the_results": {"notes": ["By their coarse meshes of k-points, the list's energies can be several meV off.", "Spins are parallel out to 3.59 Å, and opposed in half of the U–U pairs at 3.67 Å and in all at 4.30 Å. The spins form (010) layers 2.1 Å apart, two up and two down.", "This is the lowest state found from 14 collinear starts. The list's distances and energies, per U, are from rougher runs with fewer k-points, on the structure relaxed from parallel spins. With the two compared states relaxed and with the full k-points, this state lies 45 meV per U below the state whose large U spins are parallel. The list leaves out further states, from +2.6 up.", "This order ends lower than in the list, after a relaxation that strains the crystal by up to 1.2% and shifts atoms by up to 0.12 Å."]}}